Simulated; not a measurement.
{"formula": "ScIrAl5", "space_group": "P4/mmm", "property": "Mössbauer parameters", "of": {"nucleus": "193Ir"}, "method": {"name": "r²SCAN", "program": "dft", "known_error": "These runs use's own PAW data, which differ from the ground state's."}, "notes": ["Spin–orbit coupling is left out, which can move the gradients at and beside Ir. In our tests it moved some heavy elements' by next to nothing, and Bi's in Bi₂Se₃ by over half."], "structure": {"cell": {"a": 4.214, "c": 6.706}, "sites": [["Sc", "1a", 0, 0, 0], ["Ir", "1b", 0, 0, 0.5], ["Al", "1c", 0.5, 0.5, 0], ["Al", "4i", 0, 0.5, 0.2978]], "relaxed_in": "r²SCAN", "starting_structure": "a calculated one from the Open Quantum Materials Database"}, "values": {"sites": {"Ir": {"isomer_shift_mm_per_s": 0.76, "quadrupole_splitting_mm_per_s": 1.26, "Vzz_1e21_V_per_m2": 8.2, "asymmetry": 0, "Vzz_axis": "along c"}}}, "ground_state": {"method": "r²SCAN", "program": "dft", "energy_above_hull_meV_per_atom": 7, "magnetic_order": "none"}, "notes_on_the_results": {"notes": ["The parameters are for atoms at rest. Velocities are for the γ ray of 73 keV. The splitting has the sign of eQVzz, for the ground level's tabulated quadrupole moment Q of +751 mb (Stone, IAEA, INDC(NDS)-0833, 2021).", "By Löwdin's projections in the DFT code, Ir's d orbitals hold 8.25 electrons, and dxy + dx²−y² − (dxz + dyz)/2 − dz² is 0.00, with z along the axis of Vzz. These counts move charge from anions to cations, so they compare only between sites with like neighbours, and to about 0.03 electron. A positive imbalance makes Vzz more positive, but uneven p orbitals, which aren't counted, often outweigh it.", "The isomer shift is against Ir metal, from the density at the nucleus by a straight line that is fitted to the measured shifts of 7 sites. So few sites make the known error itself unsure, and five of them are complex ions, which we calculated in salts of our own choice."]}, "run_times": {"this_property": ["r²SCAN single point with electric field gradients (7 atoms, 3,200 k-points): 18 s on 4 vCPUs (Intel Xeon).", "r²SCAN single point with electric field gradients on a coarser k-mesh as a check (7 atoms, 1,536 k-points): 14 s on 4 vCPUs (Intel Xeon).", "r²SCAN single point (7 atoms, 720 k-points): 9 s on 4 vCPUs (AMD EPYC).", "Together these used 2.7 vCPU-minutes."]}}